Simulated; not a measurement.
{"formula": "SrTaO2N", "space_group": "Ama2", "property": "refractive index and optical absorption", "method": {"name": "r²SCAN by independent particles, moved to HSE06's gap, without excitons, local fields, phonons or spin–orbit coupling", "program": "dft", "known_error": "In our tests on 54 crystals with direct gaps over 1.2 eV, it missed the refractive index measured below the gap by 3% on average, while Abbe numbers were about a quarter too high, and absorption near the edge was often only half the measured."}, "notes": ["The onsets share the error of HSE06's gap. In our tests on 25 oxides of early transition metals to which it gave 2 to 4 eV, HSE06 missed the measured gap, mostly an edge of absorption, by 0.4 eV on average, and was usually too wide.", "The remaining notes are on the crystal's structure and ground state.", "The gap in r²SCAN is typically 20 to 30% too narrow, by our tests.", "With spin–orbit coupling a gap in r²SCAN is usually too narrow, so it needn't be nearer the real one than the gap without."], "caution": "Some of these results are doubtful; see the notes after them.", "values": {"refractive_index_at_long_wavelengths": 2.44, "electronic_permittivity": 5.95, "refractive_index_at_589_nm": 2.66, "refractive_index_at_589_nm_by_polarisation": {"along a": 2.89, "along b": 2.74, "along c": 2.32}, "birefringence_at_long_wavelengths": 0.327, "birefringence_at_589_nm": 0.568, "abbe_number": null, "onset_of_direct_absorption_at_1_per_μm_eV": 2.31, "onset_above_band_gap_eV": 0.18, "onset_of_direct_absorption_at_10_per_μm_eV": 3.13, "direct_absorption_at_589_nm_per_μm": 0, "efficiency_of_an_ideal_solar_cell_0.5_μm_thick_by_direct_absorption_percent": 15.3}, "structure": {"cell": {"a": 8.034, "b": 8.161, "c": 7.971}, "sites": [["Sr", "4b", 0.25, 0.003, 0], ["Sr", "4b", 0.25, 0.0018, 0.4897], ["Ta", "8c", 0.008, 0.2586, 0.2425], ["O", "4a", 0, 0, 0.2274], ["O", "4b", 0.25, 0.2583, 0.6982], ["O", "8c", 0.0374, 0.2577, 0.9869], ["N", "4a", 0, 0, 0.7431], ["N", "4b", 0.25, 0.2444, 0.2718]], "relaxed_in": "r²SCAN", "starting_structure": "a calculated one from the Alexandria database"}, "ground_state": {"method": "r²SCAN", "program": "dft", "energy_above_hull_meV_per_atom": 0, "magnetic_order": "none"}, "notes_on_the_results": {"notes": ["Every transition is moved up by 0.65 eV, which makes the least direct gap 2.20 eV, as in HSE06. The band gap in HSE06 is 2.13 eV, and without phonons nothing is absorbed between the two.", "The transition across r²SCAN's least direct gap, at Γ, is weak: its Kane energy 2|p|²/m is 0.02 eV, as a mean over polarisations (0.00 along a, 0.00 along b and 0.06 along c). That is summed over the 2 transitions within about 0.03 eV of the lowest. The first transition at that point whose mean Kane energy is 1 eV or more lies 0.69 eV higher.", "Some polarisation reaches 1 per μm at 2.30 eV, and at 3.17 eV all of them do, a spread of 0.87 eV. By axis, it is first reached at 2.30 eV along a, 2.38 eV along b and 3.17 eV along c.", "Up to 9 eV, the mean ε₂, smoothed by 0.1 eV, has peaks of 5.8 at 4.9 eV and 4.8 at 6.8 eV.", "The mean index rises by 0.1309 from 656 to 486 nm, for an Abbe number of 12.7, which doesn't count, since the crystal absorbs at or near those wavelengths.", "Sunlight (AM1.5G) offers 11.9 mA/cm² above the band gap of 2.13 eV, of which a film 500 nm thick on a mirror, with no reflection at its front, absorbs 9.1 by direct transitions. With only the radiative loss of a perfect absorber with that gap, a film's efficiency would be 15.3%.", "Spin–orbit coupling, which is left out, narrows the least direct gap by 0.11 eV, and may move the onsets by as much. The absorption at 589 nm could then be much stronger."]}, "run_times": {"this_property": ["HSE06 single point with band energies (20 atoms, 64 k-points, bands at 1 k-point): 29 s on 16 vCPUs (Intel Xeon).", "r²SCAN single point with independent-particle optics (20 atoms, 72 k-points, 36-point k-mesh for the optics, 178 bands, k·p interpolation between the k-points): 2.5 min on 4 vCPUs (Intel Xeon).", "r²SCAN single point with independent-particle optics (20 atoms, 72 k-points, 1 k-point for the optics, 69 empty bands): 58 s on 4 vCPUs (Intel Xeon).", "Together these used 22 vCPU-minutes."]}}